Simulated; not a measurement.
{"formula": "Mg3CuGa2", "space_group": "Pnma", "property": "electric field gradients and quadrupole couplings", "method": {"name": "r²SCAN", "program": "dft", "known_error": "In our tests on 74 crystals, 83 quadrupole couplings of various elements lay typically 10% from the measured ones, and within 25% four times in five, though small ones can be far off."}, "notes": ["The gradients are for atoms at rest. Vzz is the tensor's principal value of largest size. A coupling is the size of eQVzz/h, for the isotope's tabulated quadrupole moment Q (Stone, IAEA, INDC(NDS)-0833, 2021). A site's number counts its element's sites in the structure's order."], "structure": {"cell": {"a": 10.562, "b": 4.26, "c": 9.613}, "sites": [["Mg", "4c", 0.0396, 0.25, 0.1274], ["Mg", "4c", 0.2169, 0.25, 0.8261], ["Mg", "4c", 0.3535, 0.25, 0.0964], ["Cu", "4c", 0.1105, 0.25, 0.4054], ["Ga", "4c", 0.3123, 0.25, 0.5284], ["Ga", "4c", 0.4866, 0.25, 0.8274]], "relaxed_in": "r²SCAN", "starting_structure": "a calculated one from the Alexandria database"}, "values": {"sites": {"Mg1": {"Vzz_1e21_V_per_m2": -0.18, "asymmetry": 0.03, "isotope": "25Mg", "quadrupole_coupling_size_MHz": 0.883, "highest_NQR_line_MHz": 0.265}, "Mg2": {"Vzz_1e21_V_per_m2": -0.69, "asymmetry": 0.52, "isotope": "25Mg", "quadrupole_coupling_size_MHz": 3.31, "highest_NQR_line_MHz": 0.947}, "Mg3": {"Vzz_1e21_V_per_m2": 0.92, "asymmetry": 0.07, "isotope": "25Mg", "quadrupole_coupling_size_MHz": 4.42, "highest_NQR_line_MHz": 1.32}, "Cu": {"Vzz_1e21_V_per_m2": 3.29, "asymmetry": 0.07, "Vzz_axis": "at 87° to its shortest bond (to Ga)", "isotope": "63Cu", "quadrupole_coupling_size_MHz": 17.5, "highest_NQR_line_MHz": 8.76}, "Ga1": {"Vzz_1e21_V_per_m2": 3.93, "asymmetry": 0.66, "isotope": "69Ga", "quadrupole_coupling_size_MHz": 16.2, "highest_NQR_line_MHz": 8.69}, "Ga2": {"Vzz_1e21_V_per_m2": 9.74, "asymmetry": 0.53, "isotope": "69Ga", "quadrupole_coupling_size_MHz": 40.3, "highest_NQR_line_MHz": 21.1}}}, "ground_state": {"method": "r²SCAN", "program": "dft", "energy_above_hull_meV_per_atom": 42, "magnetic_order": "none"}, "notes_on_the_results": {"notes": ["Among the atoms of Cu, Vzz lies along 2 different directions.", "By Löwdin's projections, Cu's d orbitals hold 9.77 electrons, and dxy + dx²−y² − (dxz + dyz)/2 − dz² is −0.04, with z along the axis of Vzz. These counts move charge from anions to cations, so they compare only between sites with like neighbours, and to about 0.03 electron. A positive imbalance makes Vzz more positive, but uneven p orbitals, which aren't counted, often outweigh it.", "At Mg1, Mg2, Mg3, Ga1 and Ga2, a coarser mesh of k-points may change the gradient by up to a quarter, or by 0.04 × 10²¹ V/m² where it is small."]}, "run_times": {"this_property": ["r²SCAN single point with electric field gradients, 2 runs (24 atoms): 19 s (440 k-points) and 22 s (216 k-points) on 16 vCPUs.", "r²SCAN single point (24 atoms, 216 k-points): 46 s on 16 vCPUs (Intel Xeon).", "Together these used 23 vCPU-minutes."]}}